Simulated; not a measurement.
{"series": "on hydroxylated rutile SnO₂(110), with 4.7 terminal OH and 4.7 bridging OH per nm²: SnI₄ loses one I after another, the first as it arrives from the gas", "what_changes": "the number of ligands already lost", "about": "These values are gathered from the members' own records, and the series may have further members that aren't given here. A pair of members is compared in the methods that have both. The methods disagree on it if two put it in opposite orders, each by more than any stated margin, and it's otherwise too close to tell if one is within that margin. Signs are counted likewise. A percentage is null where the mean size is within the margin. Agreement between methods doesn't show that they're right.", "quantities": [{"quantity": "the largest rise on the whole way from the reactants to the products, any desorption included, in eV", "methods_and_checks": ["Plane-wave PAW DFT on slabs in the DFT code, with no zero-point terms. A learned potential proposed the structures, r²SCAN+rVV10 converged them, and any other method is a single point on those. This sort of step missed our check against measurements. Against 4 measured apparent activation energies, of silanes with silica's OH and of water with Al–CH₃, with zero-point terms added, r²SCAN+rVV10 was off by 0.27 eV on average (31% of their mean size), and too low in 2. On the same structures the error was 0.26 eV (30%) in HSE06-D3(BJ), 0.28 eV (33%) in rev-vdW-DF2, 0.48 eV (56%) in RPBE. Of 5 differences over 0.3 eV between those cases, r²SCAN+rVV10 had the right sign in 3, and was off by 0.45 eV (55%) on average. One reference was measured in supercritical CO₂, and one is our slope through two measured rates. No barrier of a metal precursor, or on a nitride, was checked. As a rough test of energies, one molecule's ligand exchanges in r²SCAN+rVV10 released this share of a whole cycle's measured heat, which includes the film's condensation: 72% for Al₂O₃. RPBE has no dispersion term, so can put a state that dispersion binds, as it does a large adsorbed molecule, far too high. The methods' agreement is therefore also counted without it."], "members": [{"member": "0", "note": "No saddle was found. Its own record lists a doubt. Its path starts with one bond already parted, for which no saddle was located.", "r²SCAN+rVV10": 1.13, "HSE06-D3(BJ)": 1.12, "rev-vdW-DF2": 1.16, "RPBE": 1.8}, {"member": "1", "note": "Its own record lists a doubt.", "r²SCAN+rVV10": 1.43, "HSE06-D3(BJ)": 1.57, "rev-vdW-DF2": 1.27, "RPBE": 1.15}], "agreement": {"margin": 0.03, "all methods but RPBE": {"on_each_member's_sign": {"agree": 2, "disagree": 0}, "on_each_pair's_order": {"agree": 1, "disagree": 0}}, "all methods": {"on_each_member's_sign": {"agree": 2, "disagree": 0}, "on_each_pair's_order": {"agree": 0, "disagree": 1}}, "HSE06-D3(BJ) against r²SCAN+rVV10": {"on_each_member's_sign": {"agree": 2, "disagree": 0}, "on_each_pair's_order": {"agree": 1, "disagree": 0}, "mean_difference": 0.065, "mean_absolute_difference_as_percent_of_the_mean_size": 5.9, "mean_absolute_difference_in_changes_between_members_as_percent_of_their_mean_size": 50.0}, "rev-vdW-DF2 against r²SCAN+rVV10": {"on_each_member's_sign": {"agree": 2, "disagree": 0}, "on_each_pair's_order": {"agree": 1, "disagree": 0}, "mean_difference": -0.065, "mean_absolute_difference_as_percent_of_the_mean_size": 7.4, "mean_absolute_difference_in_changes_between_members_as_percent_of_their_mean_size": 63.3}, "RPBE against r²SCAN+rVV10": {"on_each_member's_sign": {"agree": 2, "disagree": 0}, "on_each_pair's_order": {"agree": 0, "disagree": 1}, "mean_difference": 0.195, "mean_absolute_difference_as_percent_of_the_mean_size": 37.1, "mean_absolute_difference_in_changes_between_members_as_percent_of_their_mean_size": 316.7}}}, {"quantity": "the reaction energy, in eV", "methods_and_checks": ["Plane-wave PAW DFT on slabs in the DFT code, with no zero-point terms. A learned potential proposed the structures, r²SCAN+rVV10 converged them, and any other method is a single point on those. This sort of step missed our check against measurements. Against 4 measured apparent activation energies, of silanes with silica's OH and of water with Al–CH₃, with zero-point terms added, r²SCAN+rVV10 was off by 0.27 eV on average (31% of their mean size), and too low in 2. On the same structures the error was 0.26 eV (30%) in HSE06-D3(BJ), 0.28 eV (33%) in rev-vdW-DF2, 0.48 eV (56%) in RPBE. Of 5 differences over 0.3 eV between those cases, r²SCAN+rVV10 had the right sign in 3, and was off by 0.45 eV (55%) on average. One reference was measured in supercritical CO₂, and one is our slope through two measured rates. No barrier of a metal precursor, or on a nitride, was checked. As a rough test of energies, one molecule's ligand exchanges in r²SCAN+rVV10 released this share of a whole cycle's measured heat, which includes the film's condensation: 72% for Al₂O₃. RPBE has no dispersion term, so can put a state that dispersion binds, as it does a large adsorbed molecule, far too high. The methods' agreement is therefore also counted without it."], "members": [{"member": "0", "note": "Its own record lists a doubt.", "r²SCAN+rVV10": 0.32, "HSE06-D3(BJ)": 0.16, "rev-vdW-DF2": 0.47, "RPBE": 1.32}, {"member": "1", "note": "Its own record lists a doubt.", "r²SCAN+rVV10": 1.43, "HSE06-D3(BJ)": 1.57, "rev-vdW-DF2": 1.27, "RPBE": 0.88}], "agreement": {"margin": 0.03, "all methods but RPBE": {"on_each_member's_sign": {"agree": 2, "disagree": 0}, "on_each_pair's_order": {"agree": 1, "disagree": 0}}, "all methods": {"on_each_member's_sign": {"agree": 2, "disagree": 0}, "on_each_pair's_order": {"agree": 0, "disagree": 1}}, "HSE06-D3(BJ) against r²SCAN+rVV10": {"on_each_member's_sign": {"agree": 2, "disagree": 0}, "on_each_pair's_order": {"agree": 1, "disagree": 0}, "mean_difference": -0.01, "mean_absolute_difference_as_percent_of_the_mean_size": 17.1, "mean_absolute_difference_in_changes_between_members_as_percent_of_their_mean_size": 27.0}, "rev-vdW-DF2 against r²SCAN+rVV10": {"on_each_member's_sign": {"agree": 2, "disagree": 0}, "on_each_pair's_order": {"agree": 1, "disagree": 0}, "mean_difference": -0.005, "mean_absolute_difference_as_percent_of_the_mean_size": 17.7, "mean_absolute_difference_in_changes_between_members_as_percent_of_their_mean_size": 27.9}, "RPBE against r²SCAN+rVV10": {"on_each_member's_sign": {"agree": 2, "disagree": 0}, "on_each_pair's_order": {"agree": 0, "disagree": 1}, "mean_difference": 0.225, "mean_absolute_difference_as_percent_of_the_mean_size": 88.6, "mean_absolute_difference_in_changes_between_members_as_percent_of_their_mean_size": 139.6}}}]}